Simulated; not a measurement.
{"title": "GeH₃* → GeH₂* + H*, at the two atoms of one dimer (Si–GeH₃ and Si–H) on Si(001)-2×1, with one C atom in the nearest like top site that isn't bonded to the site", "sort": "decomposition of an adsorbed fragment", "process": "epitaxy on Si from the vapour, or its doping, pretreatment or contamination", "equation": "GeH₃* → GeH₂* + H*", "surface": "Si(001)-2×1, with one C atom in the nearest like top site that isn't bonded to the site: rows of dimers, eight to a cell. It is clean but for the reacting site. The site is the two atoms of one dimer (Si and Si), of which the first bears GeH₃ and the second H. In the equation, * marks a group on the surface.", "series": [{"series": "decomposition of an adsorbed fragment, as a guest atom changes (reaction: GeH₃* → GeH₂* + H*; crystal: Si; face: (001)-2×1; cover of the other sites: none; other atom's group: H; at the two atoms of one dimer (Si–GeH₃ and Si–H))", "what_changes": "a guest atom", "here": "with one C atom in the nearest like top site that isn't bonded to the site"}, {"series": "decomposition of an adsorbed fragment, as the reaction changes (crystal: Si; face: (001)-2×1; cover of the other sites: none; site: the two atoms of one dimer; other atom's group: H; a guest atom: with one C atom in the nearest like top site that isn't bonded to the site)", "what_changes": "the reaction", "here": "GeH₃* → GeH₂* + H*, at the two atoms of one dimer (Si–GeH₃ and Si–H)"}], "method": {"slab": "The slab has 7 atomic layers, and was built at the bulk's r²SCAN+rVV10 lattice constants. Its lowest two layers are held, as is the underside's ending of H. The top's reconstruction and cover were chosen, and weren't tested against others. For this record DFT relaxed all but the 64 held atoms of the slab's 149 (GeSi₁₁₁CH₃₆), in a periodic cell of 15.37 by 15.37 Å at 90° (2.36 nm²) that is 25 Å high.", "dft": "Plane-wave PAW DFT in our DFT code, with a cutoff of 510 eV (around which the plane waves fade out), the single k-point (0.25, 0.25), Gaussian smearing of 0.02 eV and a dipole correction. Structures were converged on r²SCAN+rVV10's own forces, to 0.03 eV/Å unless a doubt says otherwise, by our optimiser, in which a learned potential only chooses the next point. Each energy is then a single point with a search for lower electronic states, magnetic ones included. The values in HSE06-D3(BJ), rev-vdW-DF2 and RPBE are such single points on r²SCAN+rVV10's structures, and not those methods' own minima or saddles. RPBE has no dispersion term, so can put a state that dispersion binds, as it does a large adsorbed molecule, far too high.", "search": "Paths were searched with the potential PET-MAD (PET-MAD-S 1.6, learned from r²SCAN without spin), with D3(BJ) added. From 13 choices of reacting atoms it relaxed 98 poses with the bonds half made, tried to climb from 16 of them to saddles, and drove the bonds from 10 other starts, and found 8 paths, repeats included. The choices were of these sorts: the group's H moves to a surface C atom that is two bonds from its site, and its Ge atom bonds to a surface Si atom that is bonded to its site; the group's H moves to a surface C atom that is two bonds from its site, and its Ge atom bonds to a surface Si atom that is two bonds from its site; the group's H moves to a surface C atom that is two bonds from its site, and its Ge atom bonds to a surface Si atom that is three or more bonds from its site; the group's H moves to a surface Si atom that is two bonds from its site, and its Ge atom bonds to a surface Si atom that is bonded to its site; the group's H moves to a surface Si atom that is two bonds from its site, and its Ge atom bonds to a surface C atom that is two bonds from its site; the group's H moves to a surface Si atom that is two bonds from its site, and its Ge atom bonds to a surface Si atom that is three or more bonds from its site; the group's H moves to a surface Si atom that is three or more bonds from its site, and its Ge atom bonds to a surface Si atom that is bonded to its site; the group's H moves to a surface Si atom that is three or more bonds from its site, and its Ge atom bonds to a surface C atom that is two bonds from its site; and 2 more. 3 of the lowest paths were then tried in DFT. The record gives one that runs downhill from the gas if there is one, and otherwise the lowest, preferring those without side reactions. Each saddle has a negative curvature in DFT, and was followed down on both sides. A lower path, or another reaction altogether, may exist.", "zero_point_terms": "They are harmonic, from the vibrations of 15 atoms at and around the reacting bonds, with all the others held. Each is for r²SCAN+rVV10's own states, and needn't suit a method whose value is between others.", "warnings": "The optimiser's points go through the program's interface for dynamics, which can warn of a trajectory's energy whenever the search jumps to an unrelated structure. A real change of electronic state at a given structure shows against its single point, and is then listed as a doubt."}, "known_errors": ["This sort of step missed our check against measurements. Against a barrier that we estimated from the measured lifetime of SiH₃ on Si(001) and an assumed prefactor, with zero-point terms added and the lowest of our mechanisms, r²SCAN+rVV10 was 0.34 eV too low (36% of its size). On the same structures the error was 0.34 eV (37%) in HSE06-D3(BJ), 0.53 eV (56%) in rev-vdW-DF2, 0.40 eV (43%) in RPBE.", "In 94 random steps of this kind, a second search with two to four times the tries found a path more than 0.1 eV lower, or one with no barrier, in 6, where barriers averaged 1.0 eV. Six slower ones hadn't ended, and neither search can find a mechanism that wasn't among its routes.", "On our structures, mostly of non-metals, VASP's single points repeated 133 of r²SCAN+rVV10's barriers to 0.008 eV on average (1% of their mean size), and 159 reaction energies to 0.012 eV (1%). A finer k-mesh moved such values by under 0.01 eV on average (under 1%), and by 0.17 eV at most.", "Energies are electronic ones, extrapolated to no smearing, with no zero-point, thermal or entropy terms and no spin–orbit coupling. They hold for this slab and coverage, and the slab's size wasn't varied for this case."], "doubts": ["Some of these results are doubtful; see the notes after them."], "reacting_bonds": {"site_and_mechanism": "the group's H moves to a surface Si atom that is three or more bonds from its site, and its Ge atom bonds to a surface Si atom that is bonded to its site", "bonds_to_form": ["H147–Si10", "Ge146–Si12"], "bonds_to_break": ["Ge146–H147"], "bonds_free_to_break_or_stay": ["Si11–Si12"]}, "outcome": "Two saddles were found on the path.", "values": [{"quantity": "barrier", "definition": "The energy of saddle 2 less that of the surface before the step. It's the path's largest rise from a minimum to a later saddle. The path itself starts 0.12 eV above the latter, and no barrier between those two was calculated.", "eV": {"r²SCAN+rVV10": 0.71, "HSE06-D3(BJ)": 0.86, "rev-vdW-DF2": 0.86, "RPBE": 0.97}, "agreement": "The slab's 3 methods with dispersion span 0.15 eV, or 21% of r²SCAN+rVV10's value.", "zero_point_term_to_add_eV": {"r²SCAN+rVV10": -0.03}}, {"quantity": "reverse barrier", "definition": "The energy of saddle 2 less that of the path's end. It's the largest such rise on the way back from the path's end.", "eV": {"r²SCAN+rVV10": 0.79, "HSE06-D3(BJ)": 0.84, "rev-vdW-DF2": 0.59, "RPBE": 0.53}, "agreement": "The slab's 3 methods with dispersion span 0.25 eV, or 32% of r²SCAN+rVV10's value.", "zero_point_term_to_add_eV": {"r²SCAN+rVV10": -0.04}}, {"quantity": "reaction energy", "definition": "The energy of the path's end less that of the surface before the step. It's negative where the step releases energy. The product is the minimum in which this path ends, and may not be the lowest.", "eV": {"r²SCAN+rVV10": -0.09, "HSE06-D3(BJ)": 0.02}, "zero_point_term_to_add_eV": {"r²SCAN+rVV10": 0.01}}, {"quantity": "reaction energy to the lowest product found", "definition": "The same equation's energy, to the lowest product of a separate search over sites and conformers, which was built by rule and relaxed by DFT. No path to that product was calculated. This case's series take this value. Its route or site, before it relaxed: the group's Ge atom bridges to a Si atom of the next dimer along the row, and what it loses takes that dimer's other atom. In it Si15 is bonded to Si27, Si16, Si31 and Ge146; Si16 is bonded to H147, Si28, Si32 and Si15; Ge146 is bonded to H149, H148, Si15 and Si11; H147 is bonded to Si16.", "eV": {"r²SCAN+rVV10": -0.98, "HSE06-D3(BJ)": -0.91, "rev-vdW-DF2": -0.88, "RPBE": -0.77}, "agreement": "The slab's 3 methods with dispersion agree on the sign, and span 0.10 eV, or 10% of r²SCAN+rVV10's value. RPBE, without dispersion, has the same sign as r²SCAN+rVV10."}], "rate_constants": {"about": "log₁₀ of rates in s⁻¹ over one saddle at one site, by harmonic transition-state theory. Each takes its method's energies, and r²SCAN+rVV10's quantum vibrations of the atoms that the zero-point terms cover, with those under 50 cm⁻¹ raised to that. The spread is that of the methods with dispersion. It isn't the whole error, since tunnelling, other paths, anharmonic motion and the other atoms' entropy are left out. None is given where a barrier is too low for the theory, or from a molecule that the method binds by under 3kT. They haven't been checked against measurements, and aren't rates of growth or etching.", "tables": [{"of": "From the surface before the step over saddle 2.", "rates": [{"celsius": 400, "log10_per_second": {"r²SCAN+rVV10": 7.0, "HSE06-D3(BJ)": 5.8, "rev-vdW-DF2": 5.9, "RPBE": 5.0}, "spread_in_decades": 1.2}, {"celsius": 600, "log10_per_second": {"r²SCAN+rVV10": 8.2, "HSE06-D3(BJ)": 7.3, "rev-vdW-DF2": 7.4, "RPBE": 6.7}, "spread_in_decades": 0.9}, {"celsius": 800, "log10_per_second": {"r²SCAN+rVV10": 9.0, "HSE06-D3(BJ)": 8.2, "rev-vdW-DF2": 8.3, "RPBE": 7.7}, "spread_in_decades": 0.8}, {"celsius": 1000, "log10_per_second": {"r²SCAN+rVV10": 9.5, "HSE06-D3(BJ)": 8.8, "rev-vdW-DF2": 8.9, "RPBE": 8.4}, "spread_in_decades": 0.7}]}, {"of": "Backwards from the path's end over saddle 2.", "rates": [{"celsius": 400, "log10_per_second": {"r²SCAN+rVV10": 7.3, "HSE06-D3(BJ)": 6.9, "rev-vdW-DF2": 8.8, "RPBE": 9.3}, "spread_in_decades": 1.9}, {"celsius": 600, "log10_per_second": {"r²SCAN+rVV10": 8.7, "HSE06-D3(BJ)": 8.4, "rev-vdW-DF2": 9.8, "RPBE": 10.2}, "spread_in_decades": 1.4}, {"celsius": 800, "log10_per_second": {"r²SCAN+rVV10": 9.5, "HSE06-D3(BJ)": 9.3, "rev-vdW-DF2": 10.5, "RPBE": 10.8}, "spread_in_decades": 1.2}, {"celsius": 1000, "log10_per_second": {"r²SCAN+rVV10": 10.1, "HSE06-D3(BJ)": 9.9, "rev-vdW-DF2": 10.9, "RPBE": 11.2}, "spread_in_decades": 1.0}]}]}, "notes": ["Where two minima follow each other on the path, the saddle between them wasn't located. They can differ in conformation or in bonding.", "HSE06-D3(BJ)'s values are less sure, since the program warned of the surface before the step, saddle 1, saddle 2 and the path's end (dispersion reference change)."], "states": {"about": "All of these are r²SCAN+rVV10's, unless a key names another method. An atom's number is its place in the cell, and a bonded neighbour is any atom within about 1.3 times the sum of the covalent radii, which at a saddle can be a mere contact. Energies count from the surface before the step, with any arriving gas far away. An imaginary wavenumber is from DFT's curvature along a direction that the optimiser's model gave, so its size is a lower limit. Stiff vibrations are the harmonic ones above 1300 cm⁻¹, of the atoms around the reacting bonds alone. Bader's charges are left out where their basins were doubtful, and on a slab with covalent bonds between like atoms, where their signs can mislead. Löwdin's are on another scale, and are too positive by the electrons that their orbitals miss, as their mean shows. Atoms' moments are Hirshfeld's. A slab's gap and edges are those of the whole thin slab at its k-points, surface states and underside included, so they aren't the material's own. Those points omit Γ, so they can overstate even the slab's gap, and serve only to compare states. The dipole is the whole cell's, and is positive where its positive end is on top.", "in_order": [{"state": "the surface before the step", "is": "a minimum", "energy_eV": 0.0, "lengths_Å": {"H147–Si10": 3.48, "Ge146–Si12": 3.88, "Ge146–H147": 1.53, "Si11–Si12": 2.4}, "stiff_vibrations_per_cm": [2115, 2132, 2140, 2165], "bonded_neighbours_Å": {"Si10": "Si9 2.34, Si26 2.39, Si22 2.39", "Si11": "Ge146 2.38, Si12 2.40, Si27 2.40, Si23 2.42", "Si12": "H145 1.49, Si24 2.35, Si28 2.36, Si11 2.40", "Ge146": "H149 1.52, H148 1.53, H147 1.53, Si11 2.38", "H147": "Ge146 1.53"}, "loewdin_charges_e": {"Si10": -0.13, "Si11": 0.02, "Si12": 0.17, "H147": -0.03, "mean of all atoms": 0.04}, "gap_eV": {"r²SCAN+rVV10": 0.64, "HSE06-D3(BJ)": 1.02}, "band_edges_from_the_vacuum_eV": {"r²SCAN+rVV10": {"highest_filled": -5.24, "lowest_empty": -4.61}, "HSE06-D3(BJ)": {"highest_filled": -5.41, "lowest_empty": -4.4}}, "dipole_e_Å": -0.17}, {"state": "the path's start", "is": "a minimum", "energy_eV": 0.12, "lengths_Å": {"H147–Si10": 3.58, "Ge146–Si12": 3.96, "Ge146–H147": 1.53, "Si11–Si12": 2.4}}, {"state": "saddle 1", "is": "a saddle", "energy_eV": 0.67, "lengths_Å": {"H147–Si10": 1.69, "Ge146–Si12": 4.46, "Ge146–H147": 1.96, "Si11–Si12": 2.46}, "angles_deg": {"Ge146–H147–Si10": 159, "H147–Ge146–Si12": 142, "Si11–Si12–Ge146": 23}, "imaginary_wavenumber_per_cm": 828, "stiff_vibrations_per_cm": [2067, 2100, 2171], "bonded_neighbours_Å": {"Si10": "H147 1.69, Si26 2.34, Si22 2.35, Si9 2.42", "Si11": "Si27 2.39, Si23 2.40, Si12 2.46, Ge146 2.41", "Si12": "H145 1.49, Si24 2.37, Si28 2.38, Si11 2.46", "Ge146": "H149 1.53, H148 1.53, H147 1.96, Si11 2.41", "H147": "Si10 1.69, Ge146 1.96"}, "loewdin_charges_e": {"Si10": 0.14, "Si11": 0.01, "Si12": 0.19, "Ge146": 0.22, "H147": -0.06, "mean of all atoms": 0.04}, "moments_muB": {"cell": -2.0, "Si9": -0.62, "Ge146": -0.35}, "gap_eV": {"r²SCAN+rVV10": 0.58, "HSE06-D3(BJ)": 0.91}, "dipole_e_Å": -0.08}, {"state": "intermediate 1", "is": "a minimum", "energy_eV": 0.25, "lengths_Å": {"H147–Si10": 1.49, "Ge146–Si12": 4.0, "Ge146–H147": 3.77, "Si11–Si12": 2.41}}, {"state": "intermediate 2", "is": "a minimum", "energy_eV": 0.68, "lengths_Å": {"H147–Si10": 1.49, "Ge146–Si12": 2.79, "Ge146–H147": 5.38, "Si11–Si12": 2.49}}, {"state": "saddle 2", "is": "a saddle", "energy_eV": 0.71, "lengths_Å": {"H147–Si10": 1.49, "Ge146–Si12": 2.68, "Ge146–H147": 5.47, "Si11–Si12": 2.76}, "angles_deg": {"Ge146–H147–Si10": 117, "H147–Ge146–Si12": 129, "Si11–Si12–Ge146": 49}, "imaginary_wavenumber_per_cm": 107, "stiff_vibrations_per_cm": [2095, 2124, 2155, 2161], "bonded_neighbours_Å": {"Si10": "H147 1.49, Si26 2.36, Si22 2.36, Si9 2.39", "Si11": "Ge146 2.26, Si27 2.39, Si23 2.40, Si12 2.76", "Si12": "H145 1.50, Si24 2.35, Si28 2.35, Si11 2.76, Ge146 2.68", "Ge146": "H149 1.52, H148 1.52, Si11 2.26, Si12 2.68", "H147": "Si10 1.49"}, "loewdin_charges_e": {"Si10": 0.18, "Si11": 0.14, "Si12": 0.15, "Ge146": 0.31, "H147": -0.04, "mean of all atoms": 0.04}, "moments_muB": {"cell": 0.0, "Si9": 0.58, "Si3": -0.43, "Si16": -0.11}, "gap_eV": {"r²SCAN+rVV10": 0.28, "HSE06-D3(BJ)": 0.46}, "dipole_e_Å": 0.16}, {"state": "the path's end", "is": "a minimum", "energy_eV": -0.09, "lengths_Å": {"H147–Si10": 1.49, "Ge146–Si12": 2.38, "Ge146–H147": 5.99, "Si11–Si12": 3.76}, "stiff_vibrations_per_cm": [2091, 2107, 2119, 2172], "bonded_neighbours_Å": {"Si10": "H147 1.49, Si26 2.36, Si22 2.36, Si9 2.39", "Si11": "Ge146 2.37, Si27 2.37, Si23 2.38", "Si12": "H145 1.50, Si24 2.34, Si28 2.34, Ge146 2.38", "Ge146": "H149 1.53, H148 1.53, Si11 2.37, Si12 2.38", "H147": "Si10 1.49"}, "loewdin_charges_e": {"Si10": 0.18, "Si11": 0.0, "Si12": 0.18, "Ge146": 0.14, "H147": -0.04, "mean of all atoms": 0.04}, "moments_muB": {"cell": 0.0, "Si11": 0.56, "Si9": -0.56, "Si15": -0.42}, "gap_eV": {"r²SCAN+rVV10": 0.61, "HSE06-D3(BJ)": 0.95}, "dipole_e_Å": -0.07}]}, "structures": {"about": "Positions in Å of the reacting groups and the atoms that hold them, with the vacuum along +z. The slab is periodic in its plane, so two bonded atoms may be printed a cell apart. The minima and saddles are r²SCAN+rVV10's.", "the path's start": "Si9 0.71 7.69 14.80; Si10 3.02 7.69 14.89; Si11 8.33 7.58 14.98; Si12 10.73 7.68 15.02; Si22 3.76 5.78 13.77; Si23 7.89 5.55 13.75; Si24 11.37 5.81 13.74; Si26 3.75 9.60 13.76; Si27 7.80 9.60 13.81; Si28 11.41 9.57 13.77; H145 11.30 7.66 16.39; Ge146 7.40 7.55 17.17; H147 5.88 7.51 17.04; H148 7.85 6.29 17.92; H149 7.80 8.78 17.98", "saddle 1": "Si9 0.82 7.69 14.96; Si10 3.24 7.68 14.96; Si11 8.15 7.58 14.95; Si12 10.60 7.69 15.08; Si22 3.77 5.77 13.71; Si23 7.87 5.54 13.72; Si24 11.34 5.84 13.79; Si26 3.76 9.59 13.71; Si27 7.79 9.62 13.76; Si28 11.38 9.55 13.82; H145 11.16 7.67 16.46; Ge146 6.42 7.64 16.63; H147 4.56 7.67 16.02; H148 6.35 6.42 17.55; H149 6.39 8.91 17.49", "saddle 2": "Si9 0.67 7.69 14.90; Si10 3.06 7.68 14.99; Si11 8.18 7.57 14.79; Si12 10.94 7.69 14.96; Si22 3.75 5.79 13.76; Si23 7.89 5.45 13.71; Si24 11.36 5.76 13.71; Si26 3.74 9.58 13.76; Si27 7.82 9.70 13.78; Si28 11.42 9.64 13.73; H145 11.73 7.64 16.24; Ge146 9.06 7.70 16.87; H147 3.61 7.68 16.37; H148 9.49 6.47 17.67; H149 9.39 9.00 17.58", "the path's end": "Si9 0.68 7.68 14.88; Si10 3.06 7.68 14.99; Si11 7.75 7.50 15.10; Si12 11.51 7.69 15.15; Si22 3.75 5.79 13.75; Si23 7.84 5.53 13.77; Si24 11.41 5.81 13.75; Si26 3.75 9.57 13.75; Si27 7.73 9.50 13.82; Si28 11.49 9.59 13.78; H145 12.81 7.63 15.90; Ge146 9.60 7.64 16.57; H147 3.61 7.68 16.37; H148 9.67 6.41 17.48; H149 9.53 8.89 17.45"}, "notes_on_the_results": {"doubts": ["In at least one state a bare dimer is flat, with opposed spins, where the clean face's are buckled. ", "Intermediate 2 lies 0.43 eV above intermediate 1. No path up to it was converged, so a higher saddle may lie there.", "The program warned of the lowest product in HSE06-D3(BJ) (dispersion reference change).", "The total spin changes between the path's start and saddle 1. The crossing between the spin states wasn't calculated, and may lie higher or slow the step.", "The total spin changes between saddle 1 and intermediate 1. The crossing between the spin states wasn't calculated, and may lie higher or slow the step.", "The single point of saddle 1 has a force of 0.16 eV/Å, where the run that made its structure had 0.02."]}, "run_times": ["relaxations with the learned potential PET-MAD and D3(BJ) (149 atoms): 84 s on 8 vCPUs (AMD EPYC).", "r²SCAN+rVV10 relaxation in our DFT code, with the learned potential PET-MAD choosing the steps, 11 runs (149 atoms): 69 to 1,084 s each on 16 vCPUs (AMD EPYC, Intel Xeon).", "r²SCAN+rVV10 single point in our DFT code, with a search for lower electronic states, 23 runs (149 atoms): 141 to 610 s each on 16 vCPUs (AMD EPYC, Intel Xeon).", "search for the step's paths with the learned potential PET-MAD and D3(BJ) (149 atoms): 2,765 s on 16 vCPUs (Intel Xeon).", "r²SCAN+rVV10 search for saddles and their ends in our DFT code, with the learned potential PET-MAD choosing the steps, 2 runs (149 atoms): 3,069 to 9,558 s each on 16 vCPUs (Intel Xeon).", "rev-vdW-DF2 single point in our DFT code, with a search for lower electronic states, 2 runs (149 atoms): 67 to 86 s each on 16 vCPUs (AMD EPYC).", "RPBE single point in our DFT code, with a search for lower electronic states, 2 runs (149 atoms): 72 to 102 s each on 16 vCPUs (AMD EPYC).", "HSE06-D3(BJ) single point in our DFT code, with a search for lower electronic states (149 atoms): 21 s on one H200.", "rev-vdW-DF2 single points on 3 structures in our DFT code, with a search for lower electronic states (149 atoms): 992 s on 16 vCPUs (AMD EPYC).", "RPBE single points on 3 structures in our DFT code, with a search for lower electronic states (149 atoms): 792 s on 16 vCPUs (AMD EPYC).", "HSE06-D3(BJ) single points on 3 structures in our DFT code, with a search for lower electronic states (149 atoms): 67 s on one H200.", "r²SCAN+rVV10 force constants by finite differences in our DFT code, 4 runs (149 atoms): 1,361 to 6,035 s each on 16 vCPUs (AMD EPYC).", "search for the lowest product with the learned potential PET-MAD and D3(BJ) (149 atoms): 619 s on 16 vCPUs (AMD EPYC).", "HSE06-D3(BJ) single point in our DFT code, with a search for lower electronic states (149 atoms): 555 s on 16 vCPUs (Intel Xeon)."]}